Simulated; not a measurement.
{"formula": "BeZnSi2P4", "space_group": "I-4", "property": "point defect", "of": {"defect": "Al on Be's site"}, "method": {"name": "r²SCAN supercell at one k-point, searched from several starting structures in PBEsol, corrected for its size, and set against HSE06's band edges", "program": "VASP 6.6.1, with our DFT code for the band edges and the permittivity, and pydefect 0.10.1 for the correction", "known_error": "Twenty donors' levels were 0.15 eV from measured ones on average, but the seven deeper than 0.1 eV were 0.4 off and the worst 1.4; formation energies were 0.5 eV off for Schottky and Frenkel pairs, nearly all in halides, and a like calculation of neutral oxygen vacancies was 0.8 eV off."}, "notes": ["Charges from +1 to −1 were calculated, in a supercell of 48 atoms whose images lie 9.8 Å apart. There, at one mean-value k-point, away from Γ, VASP relaxed nine defect structures with PBEsol, and then, with r²SCAN, the best at each charge that the defect held. A relaxation stops, often at its first step in the second functional, once it is predicted to gain under 4 meV more in the first or 8 meV in the second, and that gain is counted. One that runs out of steps may have up to 50 meV left. The size correction (after Kumagai and Oba) uses a static permittivity of 10.5 to 10.8 by axis.", "Only the nearest neighbours are listed, so longer bonds may be left out.", "The remaining notes are on the crystal's structure and ground state.", "The gap in r²SCAN is typically 20 to 30% too narrow, by our tests."], "caution": "Some of these results are doubtful; see the notes after them.", "values": {"host_band_gap_eV": 1.97, "stable_charges": [1, 0], "transition_levels": [{"charges": "+1/0", "above_valence_band_eV": 1.92, "below_conduction_band_eV": 0.05, "kind": "shallow donor"}], "formation_energy_with_fermi_level_at_valence_band_top_eV": {"+1": -1.02, "0": 0.9}, "formation_energy_with_fermi_level_in_mid_gap_eV": -0.04, "growth_for_these_energies": {"favours_the_defect": "most", "chemical_potentials_from_elements_at_0_K_eV": {"Al": -1.13, "Be": -1.09}, "in_equilibrium_with": ["the phases into which the crystal would decompose, in its place", "solid BeSiP₂ from the Materials Project", "solid AlP from the Materials Project", "solid SiP from the Materials Project"]}}, "structure": {"cell": {"a": 5.242, "c": 10.356}, "sites": [["Be", "2a", 0, 0, 0], ["Zn", "2c", 0, 0.5, 0.25], ["Si", "2b", 0, 0, 0.5], ["Si", "2d", 0, 0.5, 0.75], ["P", "8g", 0.2372, 0.2519, 0.8803]], "relaxed_in": "r²SCAN", "starting_structure": "a calculated one from the Open Quantum Materials Database"}, "ground_state": {"method": "r²SCAN", "program": "our DFT code", "energy_above_hull_meV_per_atom": 10, "magnetic_order": "none"}, "notes_on_the_results": {"notes": ["Aligned by the mean electrostatic potential, HSE06's valence-band top lies 0.33 eV below r²SCAN's, and its conduction-band bottom 0.07 eV above r²SCAN's, whose gap is 1.58 eV with the supercell's settings. Unless it is said below, a deep level stays put while those edges move, so its depth changes by that edge's shift.", "The level (+1/0) is shallow: no deeper state of its electron was found by a search that began in PBEsol, and a hydrogen-like model with a calculated band mass of 0.42 free-electron masses binds it by roughly 0.051 eV.", "At a charge of +1, it has 4 P at 2.34 Å, where Be had 4 P at 2.20 Å.", "These energies put the crystal 10 meV per atom above its competing phases of other formulas, which is within the functional's error, so it is taken as level with them, which narrows the chemical potentials' range or fixes them.", "At a charge of −1 the extra electrons spread widely from each of the search's usual starting structures that settled in PBEsol, whose conduction band lies too low. So three distorted starting structures were relaxed again at a k-point where that band lies 0.10 eV higher. None gave a settled structure with those electrons localised in the gap. A DX centre isn't ruled out.", "With the Fermi level less than 1.02 eV above the valence-band top its energy is below zero, so it would form until it had pushed the Fermi level back."]}, "run_times": {"this_property": ["Our DFT code, r²SCAN single point (8 atoms, 75 k-points): 6 s on 4 vCPUs (AMD EPYC).", "Our DFT code, HSE06 single point with band energies (8 atoms, 75 k-points, bands at 4 k-points): 61 s on 16 vCPUs (AMD EPYC).", "Our DFT code, r²SCAN single point with band energies (8 atoms, 128 k-points, bands at 4 k-points): 9 s on 4 vCPUs (AMD EPYC).", "Our DFT code, r²SCAN DFPT Γ-point phonons, permittivity and Born charges with their ground state (8 atoms, 5×5×5 k-mesh, further k-points of its own for the field's response): 15 s on 16 vCPUs (AMD EPYC).", "pydefect, finite-size charge corrections, 8 runs: 2 to 3 s each on 4 vCPUs (AMD EPYC), summing to 18 s.", "Its runs, timed or not, include those on the perfect crystal, and any on an element, but not those behind its hull of competing phases."]}}